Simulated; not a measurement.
{"formula": "C4H14I6N2Pb", "space_group": "P2_1/c", "property": "effective masses", "method": {"name": "r²SCAN+rVV10 without spin–orbit coupling or phonons, as the bare bands' conductivity masses, averaged over each edge's carriers at 300 K", "program": "The DFT code and BoltzTraP2 26.3.1", "known_error": "Without spin–orbit coupling, masses in compounds of Tl, Pb, Bi, Po or At can be far off, and in our tests on two lead chalcogenides were about four times the measured ones or more."}, "notes": ["The layers lie in the bc plane.", "A carrier's mass is the harmonic mean over directions.", "The distance to the next band is the least at one k-point, among the states within 0.1 eV of the edge.", "Spin–orbit coupling on its heavy atoms can change the masses markedly.", "The remaining notes are on the crystal's structure and ground state.", "Without spin–orbit coupling, the gap in r²SCAN+rVV10 of a halide of Tl or Pb is typically about 10% too narrow.", "With spin–orbit coupling a gap in r²SCAN+rVV10 is usually too narrow, so it needn't be nearer the real one than the gap without."], "caution": "The crystal's structure or ground state is in some doubt; see the notes after the results.", "values": {"electron_mass_mₑ": 0.49, "electron_masses_by_direction_mₑ": {"along b": 0.33, "along c": 0.33, "normal to the bc plane": 27}, "electron_mass_within_layers_mₑ": 0.33, "electron_density_of_states_mass_mₑ": 0.97, "effective_density_of_conduction_states_at_300_K_per_cm3": 2.4e+19, "conduction_bottom_at": "Γ", "distance_to_the_next_conduction_band_eV": 0.02, "hole_mass_mₑ": 0.79, "hole_masses_by_direction_mₑ": {"along b": 0.57, "at 3° from c": 0.64, "at 3° from the normal to the bc plane": 2.0}, "hole_mass_within_layers_mₑ": 0.6, "hole_density_of_states_mass_mₑ": 0.78, "effective_density_of_valence_states_at_300_K_per_cm3": 1.7e+19, "valence_top_at": "Γ", "distance_to_the_next_valence_band_eV": 0.26}, "structure": {"cell": {"a": 12.493, "b": 8.805, "c": 8.626, "beta": 97.93}, "sites": [["N", "4e", 0.2086, 0.0255, 0.6162], ["H", "4e", 0.1462, 0.5437, 0.0691], ["H", "4e", 0.1948, 0.1342, 0.5719], ["H", "4e", 0.2093, 0.0336, 0.7362], ["H", "4e", 0.2844, 0.7315, 0.6287], ["H", "4e", 0.3069, 0.5437, 0.951], ["H", "4e", 0.3554, 0.6643, 0.2895], ["H", "4e", 0.3744, 0.0569, 0.6139], ["Pb", "2a", 0, 0, 0], ["C", "4e", 0.3149, 0.5313, 0.078], ["C", "4e", 0.3431, 0.6788, 0.1628], ["I", "4e", 0.0557, 0.6981, 0.8155], ["I", "4e", 0.2484, 0.0932, 0.0279], ["I", "4e", 0.4941, 0.7375, 0.6033]], "relaxed_in": "r²SCAN+rVV10", "starting_structure": "a measured one from the Crystallography Open Database"}, "ground_state": {"method": "r²SCAN+rVV10", "program": "dft", "energy_above_hull_meV_per_atom": 78, "magnetic_order": "none"}, "notes_on_the_results": {"notes": ["The remaining notes are on the crystal's structure and ground state.", "The ground state's band edges weren't searched for again with spin–orbit coupling, so its gap with that may be too wide."]}, "run_times": {"this_property": ["r²SCAN+rVV10 single point with band energies, 6 runs (54 atoms, 12 k-points): from 17 s (bands at 22 k-points) to 2.0 min (bands at 320 k-points) on 16 vCPUs (AMD EPYC), summing to 8.2 min.", "BoltzTraP2, band interpolation and Boltzmann transport (54 atoms, 4 bands, 679 irreducible k-points): 8 s on 4 vCPUs (AMD EPYC).", "Together these used 2.2 vCPU-hours."]}}